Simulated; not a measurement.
{"formula": "In6WO12", "space_group": "R-3", "property": "point defect", "of": {"defect": "Cl on O's site", "site": ["O", "18f", 0.0167, 0.1766, 0.8813]}, "method": {"name": "HSE06 supercell at one k-point, with the atoms relaxed from where r²SCAN left them after a search in PBEsol, and corrected for its size, with r²SCAN's changes of energy in a larger supercell of 152 atoms", "program": "VASP 6.6.1, with our DFT code for the band gap and the permittivities, and pydefect 0.10.1 for the correction", "known_error": "Twenty donors' levels were 0.13 eV from measured ones on average, but the eight deeper than 0.1 eV were 0.3 off and the worst 1.2; those tests had no larger supercell and no relaxation in the hybrid."}, "notes": ["Only the nearest neighbours are listed, so longer bonds may be left out. An element's sites are numbered in the order in which the structure lists them.", "In such a compound of W, HSE06's gap may be too wide as well as too narrow, and the levels' depths err with it.", "The remaining notes are on the crystal's structure and ground state.", "The gap in r²SCAN is typically 20 to 30% too narrow, by our tests."], "caution": "Some of these results are doubtful; see the notes after them.", "values": {"host_band_gap_eV": 3.76, "stable_charges": [1, 0], "further_charges_may_be_stable": true, "transition_levels": [{"charges": "+1/0", "above_valence_band_eV": 3.69, "below_conduction_band_eV": 0.07}]}, "structure": {"cell": {"a": 9.517, "c": 8.951}, "sites": [["In", "18f", 0.0331, 0.2492, 0.6442], ["W", "3a", 0, 0, 0], ["O", "18f", 0.0167, 0.1766, 0.8813], ["O", "18f", 0.0193, 0.2186, 0.3945]], "relaxed_in": "r²SCAN", "starting_structure": "a measured one from the Crystallography Open Database"}, "ground_state": {"method": "r²SCAN", "program": "our DFT code", "energy_above_hull_meV_per_atom": 7, "magnetic_order": "none"}, "notes_on_the_results": {"notes": ["Charges from +1 to −1 were calculated, in a supercell of 76 atoms whose images lie 9.5 Å apart. There, at one mean-value k-point, away from Γ, VASP relaxed 26 defect structures with PBEsol, and then, with r²SCAN, the best at each charge that the defect held. A relaxation stops, often at its first step in the second functional, once it is predicted to gain under 4 meV more in the first or 8 meV in the second, and that gain is counted. One that runs out of steps may have up to 50 meV left. The size correction (after Kumagai and Oba) uses a static permittivity of 18 to 45 by axis. Each of two sites of O had its own search through the charges. The numbers here are for the site O1, on which the defect costs least in r²SCAN, to within 0.05 eV, at a charge of 0.", "VASP then relaxed the perfect cell and two of the defect's structures in HSE06, on the same lattice. The perfect cell's atoms moved by up to 0.02 Å, which gained 0.05 eV, and the defect's structures were given the same moves beforehand. The valence-band top is the perfect cell's highest level, moved by r²SCAN's step from its k-point to the true top. The gap of 3.76 eV is HSE06's by our DFT code on r²SCAN's structure, plus the 0.06 eV by which relaxing widened it at the cell's k-point. These values leave out spin–orbit coupling, which hardly changes the ground state's gap.", "With r²SCAN, VASP also relaxed the states that are stable or nearly so in a larger supercell, of 152 atoms whose images lie 12.5 Å apart, and corrected them likewise. That changed their energies by −0.01 eV at +1 and −0.03 eV at 0. HSE06 wasn't run in that cell, and its energies at those charges are given the same changes.", "As the Fermi level rises through the gap, the defect's charge goes from +1 to 0. (+1/0) lies 3.69 eV above the valence-band top and 0.07 eV below the conduction-band bottom. No negative state was found to be stable in the gap (but no starting structure put a second electron into the first one's distortion).", "Counting from the valence-band top, the study from r²SCAN's energies, in HSE06's gap of 3.70 eV on r²SCAN's structure, has (+1/0) at 3.51 eV. That study's energy at a charge of 0 isn't plain r²SCAN's, whose self-interaction tends to spread a carrier. The trapped electron's energy is taken from its orbital, as calculated in the same structure without that carrier.", "At a charge of +1, it has 3 In at 2.45 to 2.72 Å, 1 W at 2.47 Å and 8 O at 2.74 to 2.98 Å, where O had 1 W at 1.92 Å, 3 In at 2.22 to 2.84 Å and 8 O at 2.66 to 3.08 Å, and lies 0.3 Å off the site. At a charge of 0, with one unpaired electron and 80% of the atoms' spin on one W, it has 1 W at 2.41 Å, 3 In at 2.45 to 2.72 Å and 6 O at 2.73 to 2.93 Å, where O had 1 W at 1.92 Å, 3 In at 2.22 to 2.84 Å and 6 O at 2.66 to 3.08 Å, and lies 0.3 Å off the site.", "The defect's own relaxation in HSE06 gained 0.02 eV at +1 and 0.03 eV at 0.", "At a charge of −1 the extra electrons spread widely from each of the search's usual starting structures that settled in PBEsol, whose conduction band lies too low. So four distorted starting structures were relaxed again at a k-point where that band lies 0.07 eV higher. None gave a settled structure with those electrons localised in the gap. A DX centre isn't ruled out.", "The levels on the other site are only for information, and are from r²SCAN's energies in the first supercell, counted from HSE06's valence-band top. On O2 it costs 0.50 eV more in mid-gap, and has (+1/0) at 3.53 eV."]}, "run_times": {"this_property": ["Our DFT code, r²SCAN single point (19 atoms, 54 k-points): 5 s on 4 vCPUs (Intel Xeon 6975P-C).", "Our DFT code, HSE06 single point with band energies (19 atoms, 54 k-points, bands at 2 k-points): 58 s on 16 vCPUs (AMD EPYC).", "Our DFT code, r²SCAN single point with band energies (19 atoms, 100 k-points, bands at 4 k-points): 14 s on 4 vCPUs (Intel Xeon Platinum 8488C).", "Our DFT code, r²SCAN DFPT Γ-point phonons, permittivity and Born charges with their ground state (19 atoms, 81 k-points, further k-points of its own for the field's response): 52 s on 16 vCPUs (AMD EPYC).", "pydefect, finite-size charge corrections, 42 runs: 2 to 4 s each on 4 vCPUs, summing to 1.8 min.", "Its runs, timed or not, include those on the perfect crystal, and the semilocal search for the defect's structures."]}}